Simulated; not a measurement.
{"formula": "InAs", "space_group": "F-43m", "property": "point defect", "of": {"defect": "interstitial Mg"}, "method": {"name": "r²SCAN+rVV10 supercell at one k-point, searched from several starting structures in PBEsol, corrected for its size, and set against HSE06's band edges, with the energies of the states that are stable or nearly so from a larger supercell of 128 atoms", "program": "VASP 6.6.1, with our DFT code for the band edges and the permittivity, and pydefect 0.10.1 for the correction", "known_error": "This sort of defect wasn't checked systematically, but donors' levels deeper than 0.1 eV were 0.4 eV from measured ones on average, and anion vacancies' 0.6 eV; formation energies were 0.5 eV off for Schottky and Frenkel pairs, nearly all in halides, and a like calculation of neutral oxygen vacancies was 0.8 eV off; those tests had no larger supercell. This method failed a later check on impurities in Ge, which was that check's only host with a gap under 1 eV. It missed 7 of 21 measured levels, and we allowed at most a fifth. With each missed one put at a band edge, it was off by 24% of the gap on average, and a guess of mid-gap by 23%. That leaves out 9 more, which it hadn't settled or hadn't been run for."}, "notes": ["Charges from +2 to 0 were calculated, in a supercell of 54 atoms whose images lie 12.9 Å apart. There, at one mean-value k-point, away from Γ, VASP relaxed nine defect structures with PBEsol, and then, with r²SCAN+rVV10, the best at each charge that the defect held. A relaxation stops, often at its first step in the second functional, once it is predicted to gain under 4 meV more in the first or 8 meV in the second, and that gain is counted. One that runs out of steps may have up to 50 meV left. The size correction (after Kumagai and Oba) uses a static permittivity of 14.9, from our DFT code's perturbation theory with r²SCAN. That functional gives this crystal a direct gap of only 0.15 eV, so the permittivity is a rough one, from a coarse k-mesh that avoids the points of high symmetry."], "caution": "Some of these results are doubtful; see the notes after them.", "values": {"host_band_gap_eV": 0.43, "stable_charges": [2, 1, 0], "further_charges_may_be_stable": true, "transition_levels": [{"charges": "+2/+1", "above_valence_band_eV": 0.41, "below_conduction_band_eV": 0.01, "kind": "shallow donor"}, {"charges": "+1/0", "above_valence_band_eV": 0.42, "below_conduction_band_eV": 0.0, "kind": "shallow donor"}], "formation_energy_with_fermi_level_at_valence_band_top_eV": {"+2": -0.04, "+1": 0.37, "0": 0.8}, "formation_energy_with_fermi_level_in_mid_gap_eV": 0.39, "growth_for_these_energies": {"favours_the_defect": "most", "chemical_potentials_from_elements_at_0_K_eV": {"Mg": -0.82}, "in_equilibrium_with": ["elemental In", "solid Mg₃As₂ from the Materials Project"]}}, "structure": {"cell": {"a": 6.082}, "sites": [["In", "4a", 0, 0, 0], ["As", "4c", 0.25, 0.25, 0.25]], "relaxed_in": "r²SCAN+rVV10", "starting_structure": "a measured one from the Crystallography Open Database"}, "ground_state": {"method": "r²SCAN+rVV10", "program": "our DFT code", "energy_above_hull_meV_per_atom": 0, "magnetic_order": "none"}, "notes_on_the_results": {"notes": ["Aligned by the mean electrostatic potential, HSE06's valence-band top lies 0.14 eV below r²SCAN+rVV10's, and its conduction-band bottom 0.16 eV above r²SCAN+rVV10's, whose gap is 0.13 eV with the supercell's settings. Unless it is said below, a deep level stays put while those edges move, so its depth changes by that edge's shift.", "With r²SCAN+rVV10, VASP also relaxed the states that are stable or nearly so in a larger supercell, of 128 atoms whose images lie 17.2 Å apart, and corrected them likewise. That changed their energies by −0.02 eV at +2. The results include those changes, while the structures and any other state's energy are the first cell's. Counting from the valence-band top, the first cell alone gave (+2/+1) shallow, about 0.011 eV from the conduction-band bottom by a hydrogen-like model; (+1/0) shallow, under 0.01 eV from the conduction-band bottom by a hydrogen-like model.", "The level (+2/+1) is shallow: no deeper state of its electron was found by a search that began in PBEsol, and a hydrogen-like model with a calculated band mass of 0.046 free-electron masses binds it by roughly 0.011 eV. The level (+1/0) is shallow: no deeper state of its electron was found by a search that began in PBEsol, and a hydrogen-like model with a calculated band mass of 0.046 free-electron masses binds it by under 0.01 eV.", "At a charge of +2, it has 4 As at 2.63 to 2.66 Å and 6 In at 3.15 to 3.18 Å.", "From its element at 0 K, whatever else that would form, it costs 0.82 eV less.", "No run was made at a negative charge, since the search stops where PBEsol shows no level of the defect's own for more electrons, so such a state isn't ruled out.", "With the Fermi level less than 0.02 eV above the valence-band top its energy is below zero, so it would form until it had pushed the Fermi level back.", "Only its likeliest places were calculated, so a lower one may have been missed. With so narrow a gap in r²SCAN the bands are far from parabolic, so the band mass is rough, and so is a shallow level's depth. Only the nearest neighbours are listed, so longer bonds may be left out.", "The functionals r²SCAN+rVV10 and HSE06 agree that this defect can turn positive (a donor level), and that it is stable at a charge of +2, +1 and 0. A level counts here however deep it is, and needn't dope the crystal. Further charges may be stable in each. Of the levels that can be compared, (+1/0) differs most: r²SCAN+rVV10 and HSE06 make it shallow by the same hydrogen-like model, and differ by 2% of the gap. These results aren't independent: the hybrid starts from r²SCAN+rVV10's structures and spins and tries no other charge, and r²SCAN+rVV10 takes HSE06's band edges. The defect wasn't calculated in DD-RSH-CAM.", "Across a series of dopants between the atoms in this crystal, r²SCAN+rVV10 and HSE06 only partly agree on the trend of the levels that both give as values. Among 6 dopants, 15 pairs of those levels have the same charges and lie at least 5% of the gap apart in some functional, and both put 11 of these pairs in the same order. That leaves out any level that one of them doesn't settle, on which they may agree less. On whether a dopant can turn positive, negative, both or neither anywhere in the gap, they agree for 11 of the 11 whose stable charges both give. DD-RSH-CAM has too few of those levels to be compared.", "The remaining notes are on the crystal's structure and ground state.", "In r²SCAN+rVV10, a gap as narrow as this crystal's is often half the real one, or less."]}, "run_times": {"this_property": ["Our DFT code, r²SCAN single point, 2 runs (2 atoms): 2 s (6×6×6 k-mesh) and 6 s (9×9×9 k-mesh) on 4 vCPUs (AMD EPYC 9R45).", "Our DFT code, r²SCAN single point with band energies, 4 runs (2 atoms, 7×7×7 k-mesh): from 3 s (bands at 2 k-points) to 5 s (bands at 4 k-points) on 4 vCPUs, summing to 16 s.", "Our DFT code, HSE06 single point with band energies, 2 runs (2 atoms, 7×7×7 k-mesh): 5 s (bands at 1 k-point) and 17 s (bands at 2 k-points) on 16 vCPUs (AMD EPYC).", "Our DFT code, r²SCAN DFPT permittivity and Born charges with their ground state (2 atoms, 5×5×5 k-mesh): 16 s on 4 vCPUs (Intel Xeon Platinum 8488C).", "Our DFT code, r²SCAN DFPT Γ-point phonons with their ground state (2 atoms, 5×5×5 k-mesh): 31 s on 4 vCPUs (Intel Xeon Platinum 8259CL).", "pydefect, finite-size charge corrections, 9 runs: 2 to 3 s each on 4 vCPUs (AMD EPYC), summing to 24 s.", "Its runs, timed or not, include those on the perfect crystal, and any on an element, but not those behind its hull of competing phases."]}}